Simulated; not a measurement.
{"step": "SiCH3* → CH3* + Si*", "covered_by": "F*, 22 in the cell, or 13.9 a nm²", "face": "MnP-type RhSi(011)", "about": "Part of a network of reactions for the thermal atomic layer deposition of RhSi on itself. The slab was cut from the crystal at rev-vdW-DF2's lattice (a = 5.570, b = 3.107, c = 6.393 Å), and is 7.0 Å thick, with its lowest 50% of atoms held and Si outermost. In rev-vdW-DF2 it had the lowest surface energy of 38 endings of 9 low-index faces that aren't polar, each in its smallest cell, at chemical potentials midway between those of the film's equilibria with its two neighbouring solids. In rev-vdW-DF2's tests of this slab with Cl, CO and an adatom, a finer k-mesh than the energies' moved an energy of adsorption by up to 0.02 eV (1.2%), and more held layers by 0.05 eV (3.8%), where the percentages are of those energies' mean size. The film is taken to be this form of the crystal, though it may grow in another, or be amorphous.", "method": "Plane-wave PAW DFT in our DFT code. rev-vdW-DF2 made the structures and vibrations, from starts that learned potentials proposed, and r²SCAN+rVV10, optB88-vdW and RPBE are single points on those structures. optB88-vdW is close kin to rev-vdW-DF2, so their agreement shows little. RPBE has no dispersion, so it binds large fragments too weakly, to the slab and to each other. A star marks what is adsorbed. Energies are electronic, with no zero-point energy unless they say so. PET-MAD ran with D3 dispersion. The slab is Rh48Si48, with its lowest 48 atoms held, in a cell of 1.58 nm² by 22.5 Å, with a dipole correction. Its k-mesh is 2×2 shifted for structures and 2×2 shifted for energies, which are extrapolated from a Gaussian smearing of 0.2 eV. Each energy had a search for lower electronic states. rev-vdW-DF2's also tested for a magnet, and the other methods have spin only where it found one. In a bond or a structure the slab's atoms are marked (s) and the layer's (l), and z is from the slab's highest atom under the layer alone. Atoms count as bonded within 1.22 times the sum of their covalent radii plus 0.1 Å, and hollows of different stacking aren't told apart. Wavenumbers are with the slab held still, so by the reduced mass the stretch of a bond to one of its atoms is too low, by up to about half where that atom is much the lighter. The layer is held still too, so the stretch of a heavy atom's bond to one of its light atoms can be several times too low. The layer's copies are spectators, and whatever the equation names is added to them. Every structure has that same count, which stay whole on the slab but are arranged anew, and its energy is taken against the layer alone, as its own search arranged it, which needn't be the lowest way. What is added can squeeze the spectators into the rest of a small cell, which can cost more than on a wide face at this coverage. Only a metal atom that is added, bare or in a complex, may bond to spectators, and not if one of its ligands is their like. Any other bond to one counts as another species, and so as another step. Whether such a layer would form, or last at a process's temperature, isn't tested here. Each reactant and product is at its lowest found, in a cell of its own with the whole layer.", "the_layer_alone_in_rev-vdW-DF2": {"copies_by_their_bonds": {"F to 1 Si": 18, "F to 1 Rh and 1 Si": 3, "F to 2 Rh and 1 Si": 1}, "copies_under_a_slab_atom": 2, "it_rebuilds_the_face": "It moves atoms of the slab by up to about 1.7 Å."}, "search": "The learned potential PET-MAD began 18 scans and 40 guesses with the bonds half made, tried tops in 112 further arrangements of the spectators, and refined the lowest. Another search began from a low pose of SiCH3* that DFT had relaxed, and DFT also tried pulling that apart.", "known_errors": ["Against 15 barriers of small molecules on Ru, Rh, Ir and NiAl, derived from measurements (three are those of functionals that match molecular beams, one of them RPBE), the mean absolute error was 0.41 eV (46% of the mean size) in rev-vdW-DF2, 0.50 (55%) in r²SCAN+rVV10, 0.35 (39%) in optB88-vdW and 0.16 (18%) in RPBE. On average rev-vdW-DF2 put the 7 from the gas 0.56 eV (77%) too low, the 5 splittings on the surface 0.29 eV (31%) too low and the 3 recombinations 0.28 eV (22%) too high. In rev-vdW-DF2, 29 differences between them of over 0.2 eV (0.87 on average) were 58% off, and 86% had the right sign. So rev-vdW-DF2 missed our pass mark (0.2 eV and 25%, with differences under 50% off and 85% right in sign). RPBE met it. Trends between faces are barely tested. No measured case had a halogen, a precursor or a large ligand, or was on Mo or a silicide.", "That check is of clean faces. Among spectators only two values were checked, water's binding among O on Ru and CO's barrier to burning among O on Rh (with 0.44 of a layer, against the measured 0.5), and the mean absolute error was 0.18 eV (20% of the mean size) in rev-vdW-DF2, 0.33 (37%) in r²SCAN+rVV10, 0.18 (21%) in optB88-vdW and 0.27 (30%) in RPBE. These are too few for a pass.", "A lower arrangement may exist. A fragment that is no step's reactant has seldom had such a start.", "Of 161 random states and tops on covered faces, a search twice as long from another seed found one lower by over 0.1 eV for 29 (18%), by 1.12 eV at most, and only a higher one for 25. It found one for 1 of the 2 that had none.", "In 14 random cases with no spin in the narrower cells, VASP's r²SCAN+rVV10 gave the saddles' heights over their two ends within 0.008 eV of this program's on average (1.0% of their mean size), and 0.04 eV at worst."], "outcome": "Its barrier is unknown, which doesn't show that the step is slow. At the top that was found, a spectator had reacted or been pushed off, or an atom of the slab had left its site. That may mean that the layer leaves it no room or reacts with it, or only that the search failed.", "reaction_energy_eV": {"clean": {"rev-vdW-DF2": -0.21, "r²SCAN+rVV10": -0.19, "optB88-vdW": -0.26, "RPBE": -0.15}}, "doubts": ["Some of these results are doubtful; see the notes after them."], "notes_on_the_results": {"doubts": ["SiCH3*, with the layer, moves an atom of the slab by about 1.88 Å, so it doesn't simply lie on the face as that was cut.", "In rev-vdW-DF2 3 of 5 starts of SiCH3* didn't stay as they were. The lowest of those moved an atom of the surface by 3.0 Å, 1.16 eV below the given state, which may be short-lived.", "CH3*, with the layer, moves an atom of the slab by about 1.96 Å, so it doesn't simply lie on the face as that was cut.", "Si*, with the layer, moves an atom of the slab by about 2.23 Å, so it doesn't simply lie on the face as that was cut.", "The layer itself may not last. In rev-vdW-DF2 a structure of it in which one of the slab's atoms left its site lay 2.76 eV lower, and was set aside."]}, "run_times": ["a search for a fragment's layers with the learned potential PET-MAD (128 atoms): 7,575 s on 16 vCPUs (AMD EPYC).", "anneals by molecular dynamics, and relaxations with a learned potential, and not DFT (118 atoms): 112 s on one shared H100.", "relaxations with a learned potential, and not DFT (118 atoms): 1 s on one shared H100.", "rev-vdW-DF2 relaxation of a slab in our DFT code, 3 runs (118 atoms): 146 to 198 s each on 16 vCPUs (AMD EPYC).", "rev-vdW-DF2 single point on a slab in our DFT code, with a search for lower electronic states, 4 runs (118 to 123 atoms): 57 to 1,020 s each on 16 vCPUs (AMD EPYC, Intel Xeon).", "a search for a fragment's poses with the learned potential PET-MAD (101 atoms): 225 s on 16 vCPUs (AMD EPYC).", "a search for a step's saddles with the learned potential PET-MAD, 3 runs (101 to 123 atoms): 544 to 3,245 s each on 16 vCPUs (AMD EPYC).", "a search for a fragment's poses among spectators with the learned potential PET-MAD (123 atoms): 1,643 s on 16 vCPUs (AMD EPYC).", "rev-vdW-DF2 search for a saddle and its ends in our DFT code, with the learned potential PET-MAD choosing the steps, 3 runs (123 atoms): 1,787 to 5,937 s each on 16 vCPUs (AMD EPYC, Intel Xeon).", "r²SCAN+rVV10 single point on a slab in our DFT code, with a search for lower electronic states, 2 runs (118 to 123 atoms): 278 to 564 s each on 16 vCPUs (Intel Xeon).", "optB88-vdW single point on a slab in our DFT code, with a search for lower electronic states, 2 runs (118 to 123 atoms): 104 to 148 s each on 16 vCPUs (Intel Xeon).", "RPBE single point on a slab in our DFT code, with a search for lower electronic states, 2 runs (118 to 123 atoms): 27 to 111 s each on 16 vCPUs (AMD EPYC, Intel Xeon).", "rev-vdW-DF2 force constants of an adsorbate by finite differences in our DFT code (123 atoms): 2,185 s on 16 vCPUs (Intel Xeon)."]}